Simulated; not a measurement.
{"formula": "Ca2Pd3ZnGa4", "space_group": "P-4m2", "property": "optical response and colour of a metal", "method": {"name": "r²SCAN", "program": "dft", "known_error": "In our tests on 21 metals, its reflectance near 633 nm missed the measured one by 4 percentage points in the median, but by 19 to 28 in copper, TiN and AuAl₂, and in an earlier test by 38 in VN."}, "notes": ["The spectrum is that of independent particles, without local fields or spin–orbit coupling. The free electrons' damping isn't calculated, but taken as 0.1 eV. The transitions between bands are smeared by 0.1 eV, and their lifetimes, which would smooth peaks and dips, are left out.", "A reflectance is a flat surface's at normal incidence, and the colour is that of its mirror reflection in daylight. They and ε are means over polarisations. The film is free-standing and has that mean ε, and the sunlight is AM1.5G. The sphere is far smaller than the wavelength, and a value for a range is a mean over photon energy.", "The lowest plasmon is taken as the first energy at which ε₁ rises through zero with an ε₂ under 2, or under 5 if that zero is sharp. The strongest peak of energy loss can lie far higher. Over 8 eV ε₁ often grazes zero, so the plasmon can be many eV wide, and another zero could have counted. Its energy hasn't been tested against measurement."], "structure": {"cell": {"a": 4.27, "c": 10.366}, "sites": [["Ca", "2g", 0, 0.5, 0.2485], ["Pd", "1a", 0, 0, 0], ["Pd", "2g", 0, 0.5, 0.6309], ["Zn", "1b", 0.5, 0.5, 0], ["Ga", "1c", 0.5, 0.5, 0.5], ["Ga", "1d", 0, 0, 0.5], ["Ga", "2g", 0, 0.5, 0.8697]], "relaxed_in": "r²SCAN", "starting_structure": "a calculated one from the Alexandria database"}, "values": {"unscreened_plasma_energy_of_free_electrons_eV": 5.52, "least_unscreened_plasma_energy_over_polarisations_eV": 4.41, "polarisation_of_plasmon_and_onset": "across c", "lowest_plasmon_eV": 12.15, "interband_onset_eV": null, "reflectance_percent": {"450 nm": 63, "550 nm": 67, "633 nm": 77, "650 nm": 78}, "permittivity_at_633_nm": {"ε1": -15, "ε2": 9.2}, "interband_ε2": {"0.5 eV": 95, "0.75 eV": 50, "1 eV": 35, "1.25 eV": 26, "1.5 eV": 18, "2 eV": 8.3, "3 eV": 4.6, "5 eV": 5.8}, "plasmonic_quality_−ε1/ε2_at_633_nm": 1.6, "colour_CIELAB": {"L*": 87, "a*": 2, "b*": 6, "C*": 6}, "sunlight_absorbed_by_an_opaque_piece_percent": 25, "daylight_through_a_10_nm_film_percent": 39, "width_of_hyperbolic_range_eV": 0.0, "absorption_of_a_small_sphere_in_water_um2_per_um3": {"400 to 700 nm": 32, "700 to 1350 nm": 3.1}, "mean_interband_ε2_from_800_to_2500_nm": 40}, "ground_state": {"method": "r²SCAN", "program": "dft", "energy_above_hull_meV_per_atom": 35, "magnetic_order": "none"}, "notes_on_the_results": {"notes": ["The free electrons' plasma energy is 5.52 eV (6.0 across c and 4.4 along c). The plasmon is given for light polarised across c, where the crystal conducts best. That polarisation's ε₁ first rises through zero at 4.23 eV, but with an ε₂ of 5.2 that is too damped to count as a plasmon. The lowest zero that is sharp, or has little loss, is the plasmon at 12.15 eV.", "Up to 8 eV, the mean ε₂ of the transitions between bands has a local peak of 6.3 at 4.6 eV. For light polarised across c, the ε₂ of the transitions between bands is already over 1 at 0.3 eV, the lowest energy that is looked at, so no onset is given. A clear window, in which it stays under 1 just above the plasmon, is looked for only where the plasmon lies under 5 eV.", "At 633 nm, depending on the polarisation, it reflects 75% across c and 81% along c, a contrast of 6 points.", "Between 0.5 and 5 eV, a small sphere of it in water absorbs with its most prominent peak at 3.12 eV, where its cross-section for each volume is 70 μm² per μm³ and ε is −3.5 + 4.7i for the polarisation that absorbs most. The sphere's plasmon needs ε₁ near −3.5 and a small ε₂.", "From 3.41 eV to 4.13 eV, ε₁ is negative for one polarisation and positive for another, and that is the widest of several such stretches. But to count as hyperbolic it has to be larger in size than ε₂ in both, and no such range is 0.05 eV wide. Within that stretch it comes nearest at 3.80 eV, where ε is −0.90 + 4.8i across c and 0.74 + 6.6i along c."]}, "run_times": {"this_property": ["r²SCAN single point with independent-particle optics (10 atoms, 294 k-points, 147-point k-mesh for the optics, 155 bands, k·p interpolation between the k-points): 85 s on 4 vCPUs (AMD EPYC)."]}}